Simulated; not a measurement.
{"formula": "Mg4Sb2O9", "space_group": "P-3c1", "property": "point defect", "of": {"defect": "interstitial Sb"}, "method": {"name": "HSE06 supercell at one k-point, with the atoms held where r²SCAN left them after a search in PBEsol, and corrected for its size", "program": "VASP 6.6.1, with our DFT code for the band gap and the permittivities, and pydefect 0.10.1 for the correction"}, "notes": ["Charges from +5 to +1 were calculated, in a supercell of 120 atoms whose images lie 10.3 Å apart. There, at one mean-value k-point, away from Γ, VASP relaxed 19 defect structures with PBEsol, and then, with r²SCAN, the best at each charge that the defect held. A relaxation stops, often at its first step in the second functional, once it is predicted to gain under 4 meV more in the first or 8 meV in the second, and that gain is counted. One that runs out of steps may have up to 50 meV left. The size correction (after Kumagai and Oba) uses a static permittivity of 8.3 to 11.1 by axis.", "The remaining notes are on the crystal's structure and ground state.", "The gap in r²SCAN is typically 20 to 30% too narrow, by our tests."], "caution": "Some of these results are doubtful; see the notes after them.", "values": {"host_band_gap_eV": 4.82, "stable_charges": null, "transition_levels": [{"charges": "+5/+3", "above_valence_band_eV": 1.79, "below_conduction_band_eV": 3.04}, {"charges": "+3/+1", "above_valence_band_eV": 3.5, "below_conduction_band_eV": 1.32}, {"charges": "+1/0", "above_valence_band_eV": null, "below_conduction_band_eV": null}]}, "structure": {"cell": {"a": 5.169, "c": 13.962}, "sites": [["Mg", "4d", "1/3", "2/3", 0.0175], ["Mg", "4d", "1/3", "2/3", 0.3131], ["Sb", "4c", 0, 0, 0.1441], ["O", "6f", 0.2864, 0, 0.25], ["O", "12g", 0.0288, 0.3525, 0.9144]], "relaxed_in": "r²SCAN", "starting_structure": "a calculated one from the Alexandria database"}, "ground_state": {"method": "r²SCAN", "program": "our DFT code", "energy_above_hull_meV_per_atom": 0, "magnetic_order": "none"}, "notes_on_the_results": {"notes": ["VASP then ran HSE06 on five of the defect's structures and on the perfect cell, with the atoms held. Those are the states that were stable in r²SCAN or might become so, and the hybrid hasn't tested any other charge. The valence-band top is the perfect cell's highest level, moved by r²SCAN's step from its k-point to the true top, and the gap of 4.8 eV is HSE06's by our DFT code. These values leave out spin–orbit coupling, which hardly changes the ground state's gap.", "The study in r²SCAN has these doubts. No charge more negative than +1 was calculated. The defect may rearrange again to take more carriers, so which of those are stable isn't known. The hybrid ran only on its structures, so a level beside a charge of 0 isn't settled here either.", "As the Fermi level rises through the gap, the defect's charge seems to go from +5 to +3, then +1, then 0. (+5/+3) lies 1.79 eV above the valence-band top and 3.04 eV below the conduction-band bottom. It takes more than one electron at once (negative U), and there the charge +4 lies 0.22 eV higher. (+3/+1) lies 3.50 eV above the valence-band top and 1.32 eV below the conduction-band bottom. It takes more than one electron at once (negative U), and there the charge +2 lies 0.16 eV higher. (+1/0) is shallow: no supercell had that charge, and a hydrogen-like model with a calculated band mass of 0.38 free-electron masses binds it by roughly 0.061 eV. No negative state was found to be stable in the gap.", "Counting from the valence-band top, the study from r²SCAN's energies, in the same gap, has (+5/+3) at 1.81 eV; (+3/+1) at 3.51 eV; (+1/0) shallow, about 0.061 eV from the conduction-band bottom by a hydrogen-like model. Not all of that study's levels are settled.", "At a charge of +3, it has 6 O at 2.12 to 2.41 Å, and one Mg atom has moved 3.0 Å away from it. At a charge of +1, it has 4 O at 1.97 to 2.28 Å, and one Mg atom has moved 3.0 Å away from it. At a charge of +5, it has 6 O at 1.95 to 2.08 Å, and one Mg atom has moved 3.1 Å away from it.", "No run was made at a charge of 0, so a deeper state there isn't ruled out. No run was made at a negative charge, since the search stops where PBEsol shows no level of the defect's own for more electrons, so such a state isn't ruled out. At a charge of +5 the correction for the cell's size is 6.1 eV. It takes the charge as a point, and hasn't been tested here at so high a charge, so what rests on that state is less sure than usual. No search was made for a distortion that traps its electron on the host's atoms, and one so light is taken to stay free.", "Only its likeliest places were calculated, so a lower one may have been missed. At a charge of +3, +1 and +5 it has pushed one Mg so far that it may have taken that atom's site, and left that atom as the interstitial. The two may then cost less apart. Only the nearest neighbours are listed, so longer bonds may be left out.", "HSE06 often makes so wide a gap too narrow, by a few tenths of an eV or, in the widest, by over 2 eV, so levels may lie further from one edge or both than is given, and one just inside the true gap may be missed."], "on_the_method": {"known_error": "This sort of defect wasn't checked systematically, but donors' levels deeper than 0.1 eV were 0.3 eV from measured ones on average, and anion vacancies' 0.5 eV."}}, "run_times": {"this_property": ["Our DFT code, HSE06 single point (30 atoms, 36 k-points): 46 s on 16 vCPUs (AMD EPYC).", "Our DFT code, r²SCAN single point with band energies (30 atoms, 72 k-points, bands at 4 k-points): 16 s on 4 vCPUs (AMD EPYC).", "Our DFT code, r²SCAN DFPT Γ-point phonons, permittivity and Born charges with their ground state (30 atoms, 36 k-points, further k-points of its own for the field's response): 64 s on 16 vCPUs (AMD EPYC).", "pydefect, finite-size charge corrections, 29 runs: 2 to 4 s each on 4 vCPUs, summing to 73 s.", "Its runs, timed or not, include those on the perfect crystal, and the semilocal search for the defect's structures."]}}